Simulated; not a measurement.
{"property": "formation energy and charge levels of a defect in a 2D semiconductor or insulator", "host": "monolayer ZrS₂ (1T)", "formula": "ZrS2", "defect": "Pd on a site of Zr", "symbol": "Pd_Zr", "series": ["Atoms on a site of Zr, in monolayer ZrS₂, with what is put in changing", "Monolayers with Pd on the site of a cation, with the host changing"], "method": "Plane-wave PAW DFT in our DFT code, on a free-standing monolayer that repeats only in its plane, with no symmetry and no vibrations. r²SCAN+rVV10 made 67 rough relaxations in a cell of 36 sites at one k-point, from different sites, remade bonds, random moves and net spins, and from the lowest neutral shapes among 120 relaxations in a learned potential. The search had no starts from the learned potential PET-MAD. In 3,051 other cases its starts gave a neutral form over 0.1 eV (4% of a typical gap) below the other first starts' in 1.0%, and such a form of another defect in 2.4%. That test covered only neutral states. r²SCAN+rVV10 relaxed the lowest few at each charge in the main cell of 108 sites at Γ, and HSE06, which has no dispersion here, relaxed the lowest few of those, and each charge's shape at the next. r²SCAN+rVV10 also tried HSE06's lowest. rev-vdW-DF2 relaxed only r²SCAN+rVV10's lowest, or failing that HSE06's. Each of these three functionals has its own lattice, which is held. Forces were brought under 0.025 eV/Å. The charges from −2 to +2 were tried. The screened hybrid is a single point on HSE06's structure. It is r²SCAN with a share of exact exchange that follows the sheet's calculated screening, from 9% at short range to 100% at long range. Spin–orbit coupling is only in the values that name it, which are single points with any moment along the normal. Each listed charge's lowest state in the main cell was tested by our DFT code's search for lower electronic states. A charged cell is corrected to a lone defect by our own form of the dielectric-slab correction (after Komsa and others, Phys. Rev. X 4, 031044), with r²SCAN+rVV10's static polarisabilities and the far atoms' potentials.", "lab_check_and_known_error": "This kind missed its lab check for levels, sites and ionisation energies, and passed it for the type of doping. The levels were measured by tunnelling in Mo and W dichalcogenides on substrates, while these sheets are free, and are themselves uncertain by 0.1 to 0.35 eV. With spin–orbit shifts added, HSE06's one-electron levels missed 21 measured depths by 0.30 eV on average (14% of the gap, against a mark of 10%), mostly by being shallower, and ordered 87% of clearly different pairs rightly. Its charge transition levels missed 12 by 0.29 eV (15%), the screened hybrid's by 0.27 (14%), and both ordered only 55% rightly. HSE06 had the measured type of doping in 24 of 26 cases, and the site, shape or spin in 10 of 14, some of them measured on thicker crystals, and two hosts' ionisation energies missed by 3% on average. Before doubtful measurements were set aside those were 25 of 29, 10 of 15 and, for three hosts, 6%. No formation energy was checked against a measurement. In r²SCAN+rVV10, and mostly in Mo and W dichalcogenides, a cell about twice as large moved formation energies and levels by 0.02 eV on average (under 1% of the mean energy or gap), though a shallow carrier's can move by 0.2. In that functional VASP repeated 49 formation energies to 0.02 eV on average (0.7% of their mean size), and 99 levels to under 0.01 eV (0.3% of the gap). In 59 cases from across this kind, a search with three times the starts found an HSE06 state that was over 0.1 eV lower (4% of a typical gap) at 10 of 195 charges, by up to 0.85 eV, though at none in a Mo or W dichalcogenide.", "definitions": "A defect counts as named while its guests stay near their sites and no other atom leaves its own by most of a bond. Other defects of the same atoms, such as swaps, weren't searched in full. Charge transition levels are thermodynamic, between the lowest shapes and spins found at each charge, and include the weakly screened energy of charging a sheet in vacuum. Of the band gaps, only the screened hybrid's and G₀W₀'s have that energy too, so a level just beyond another method's edge (a negative depth) can be inside a free sheet's gap. The screened hybrid's depths can be a few tenths of an eV too large, as its gap is mostly wider than G₀W₀'s and lacks spin–orbit coupling. A substrate or a dielectric would narrow the gap, and make donors and acceptors shallower. A carrier spreads over the cell if its mean weight on the outer half of the atoms is over 60% of that on all. A charge that is only such a carrier isn't counted, and a method that doesn't hold a charge has no value for its levels. A defect that is positive at mid-gap acts as a donor, and one that is negative as an acceptor, while a neutral one may still be a deep trap. There two charges are given where a level lies within 0.1 eV, and a neutral defect's spread carrier counts as given up. The screening length is 2π times the in-plane polarisability. One-electron levels are Kohn–Sham eigenvalues above that method's valence band, aligned by the far atoms with no charge correction. They're among the ten bands on either side of the last filled one, less those that spread over the cell. Without spin or spin–orbit coupling each holds two electrons. HSE06's solid reservoirs have r²SCAN+rVV10's cells, which are scaled to its own minimum unless they hold layers, chains or molecules. In a limit that is rich in one of the host's elements, the monolayer sets the other's, and no further compound is considered. A method in which the monolayer is unstable against its elements has no such limits. Heights count from the bent sheet, and nearest atoms are in Å from the defect's middle, with z along the normal. Moments are Hirshfeld's. A small v is a vacancy.", "notes": ["HSE06 suits metals poorly, so its formation energies that rest on metallic Pd are less sure, though the levels don't rest on that. In HSE06, r²SCAN+rVV10 and rev-vdW-DF2 that metal has a cohesion of about 3.0, 4.4 and 4.0 eV an atom.", "In HSE06 and the screened hybrid the charge +2 is stable over less than 0.15 eV, which is within the method's error."], "host_values": {"lattice_constants_Å": {"HSE06": [3.678], "r²SCAN+rVV10": [3.678], "rev-vdW-DF2": [3.664]}, "bonds_in_HSE06_Å": {"Zr–S": [2.56]}, "band_gap_eV": {"HSE06": 2.05, "screened hybrid": 2.86, "r²SCAN+rVV10": 1.54, "rev-vdW-DF2": 1.14, "r²SCAN+rVV10 with spin–orbit coupling": 1.49, "G₀W₀ from r²SCAN, on HSE06's structure": 2.77}, "valence_band_from_the_vacuum_eV": {"HSE06": -7.11, "screened hybrid": -7.51, "r²SCAN+rVV10": -6.8, "rev-vdW-DF2": -6.59, "r²SCAN+rVV10 with spin–orbit coupling": -6.76}, "static_screening_length_in_r²SCAN+rVV10_Å": 122.3, "carriers_trapped_by_the_perfect_sheet": {"about": "In the same cells and methods, the sheet with no defect was searched for a pair of holes or of electrons that traps itself, from joined atoms and broken bonds, and in HSE06 for a single carrier, from a few distortions. A positive depth means that they are lower trapped than in the band, and a negative one that the state is metastable. No barrier to trapping was calculated, and none of this was checked against a measurement.", "states": [{"carriers": "two holes", "structure_in_HSE06": "Of the host's atoms, these have drawn together: S–S from 3.68 to 2.08 Å. Of the host's atoms, these have drawn apart: S–Zr from 2.56 to 3.67 Å (×2). The sheet bends by 0.3 Å across the cell.", "transition": "(+2/0)", "above_the_valence_band_eV": {"HSE06": -0.04, "screened hybrid": 0.24, "r²SCAN+rVV10": -0.44}}]}, "formation_energy_eV_per_formula_unit": {"HSE06": -5.29, "r²SCAN+rVV10": -5.19, "rev-vdW-DF2": -4.7}}, "formation_energy_when_neutral_eV": {"from fcc Pd and hcp Zr": {"HSE06": 5.4, "r²SCAN+rVV10": 5.49, "rev-vdW-DF2": 4.97}, "on the two limits": "They are lower bounds, since a guest's own compounds with the host's elements may form first, which can raise them by several eV.", "Zr-rich, with Pd from fcc Pd": {"HSE06": 5.4, "r²SCAN+rVV10": 5.49, "rev-vdW-DF2": 4.97}, "S-rich, with Pd from fcc Pd": {"HSE06": 0.1, "r²SCAN+rVV10": 0.3, "rev-vdW-DF2": 0.27}}, "charge_with_the_Fermi_level_at_mid_gap": {"HSE06": "0", "screened hybrid": "0", "r²SCAN+rVV10": "0", "rev-vdW-DF2": "0"}, "charges_stable_within_the_gap": {"HSE06": [2, 0, -1, -2], "screened hybrid": [2, 0, -1, -2]}, "charge_transition_levels": [{"transition": "(+2/+1)", "caution": "Some of these results are doubtful; see the notes after them.", "from_the_vacuum_eV": {"HSE06": -6.83, "screened hybrid": -6.85, "r²SCAN+rVV10": -6.76, "rev-vdW-DF2": -6.71, "r²SCAN+rVV10 with spin–orbit coupling": -6.76}, "above_the_valence_band_eV": {"HSE06": 0.28, "screened hybrid": 0.66, "r²SCAN+rVV10": 0.04, "rev-vdW-DF2": -0.12, "r²SCAN+rVV10 with spin–orbit coupling": 0.0}, "below_the_conduction_band_eV": {"HSE06": 1.78, "screened hybrid": 2.2, "r²SCAN+rVV10": 1.49, "rev-vdW-DF2": 1.26, "r²SCAN+rVV10 with spin–orbit coupling": 1.49}, "notes_on_the_results": {"caution": ["At the charge +1 the carrier is lower when spread over the cell in r²SCAN+rVV10, where a higher state that holds it is counted. In HSE06 the charge +1 is never the lowest (negative U)."]}}, {"transition": "(+1/0)", "caution": "Some of these results are doubtful; see the notes after them.", "from_the_vacuum_eV": {"HSE06": -7.24, "screened hybrid": -7.44, "r²SCAN+rVV10": -7.51, "rev-vdW-DF2": -7.42, "r²SCAN+rVV10 with spin–orbit coupling": -7.51}, "above_the_valence_band_eV": {"HSE06": -0.13, "screened hybrid": 0.06, "r²SCAN+rVV10": -0.71, "rev-vdW-DF2": -0.82, "r²SCAN+rVV10 with spin–orbit coupling": -0.75}, "below_the_conduction_band_eV": {"HSE06": 2.19, "screened hybrid": 2.79, "r²SCAN+rVV10": 2.24, "rev-vdW-DF2": 1.96, "r²SCAN+rVV10 with spin–orbit coupling": 2.24}, "notes_on_the_results": {"caution": ["In HSE06 and the screened hybrid the perfect sheet's own level for trapped holes is deeper than this one or within 0.2 eV of it, so in this step the defect holds them little better, if at all. At the charge +1 the carrier is lower when spread over the cell in r²SCAN+rVV10, where a higher state that holds it is counted. In HSE06 the charge +1 is never the lowest (negative U)."]}}, {"transition": "(0/-1)", "from_the_vacuum_eV": {"HSE06": -5.63, "screened hybrid": -5.67, "r²SCAN+rVV10": -5.57, "rev-vdW-DF2": -5.56, "r²SCAN+rVV10 with spin–orbit coupling": -5.57}, "above_the_valence_band_eV": {"HSE06": 1.48, "screened hybrid": 1.84, "r²SCAN+rVV10": 1.23, "rev-vdW-DF2": 1.04, "r²SCAN+rVV10 with spin–orbit coupling": 1.19}, "below_the_conduction_band_eV": {"HSE06": 0.57, "screened hybrid": 1.02, "r²SCAN+rVV10": 0.31, "rev-vdW-DF2": 0.1, "r²SCAN+rVV10 with spin–orbit coupling": 0.31}}, {"transition": "(-1/-2)", "from_the_vacuum_eV": {"HSE06": -5.35, "screened hybrid": -5.3, "r²SCAN+rVV10": -5.19, "rev-vdW-DF2": -5.28, "r²SCAN+rVV10 with spin–orbit coupling": -5.19}, "above_the_valence_band_eV": {"HSE06": 1.76, "screened hybrid": 2.2, "r²SCAN+rVV10": 1.61, "rev-vdW-DF2": 1.32, "r²SCAN+rVV10 with spin–orbit coupling": 1.57}, "below_the_conduction_band_eV": {"HSE06": 0.3, "screened hybrid": 0.66, "r²SCAN+rVV10": -0.07, "rev-vdW-DF2": -0.18, "r²SCAN+rVV10 with spin–orbit coupling": -0.08}}, {"transition": "(+2/0)", "from_the_vacuum_eV": {"HSE06": -7.04, "screened hybrid": -7.15, "r²SCAN+rVV10": -7.13, "rev-vdW-DF2": -7.07, "r²SCAN+rVV10 with spin–orbit coupling": -7.13}, "above_the_valence_band_eV": {"HSE06": 0.07, "screened hybrid": 0.36, "r²SCAN+rVV10": -0.33, "rev-vdW-DF2": -0.47, "r²SCAN+rVV10 with spin–orbit coupling": -0.37}, "below_the_conduction_band_eV": {"HSE06": 1.98, "screened hybrid": 2.5, "r²SCAN+rVV10": 1.87, "rev-vdW-DF2": 1.61, "r²SCAN+rVV10 with spin–orbit coupling": 1.87}, "notes_on_the_results": {"caution": ["In HSE06 and the screened hybrid the perfect sheet's own level for trapped holes is deeper than this one or within 0.2 eV of it, so in this step the defect holds them little better, if at all."]}}], "agreement_of_the_methods": "HSE06, r²SCAN+rVV10 and rev-vdW-DF2 agree on the sign of the formation energy from the elements, and span 0.52 eV, or 9% of the largest. HSE06, screened hybrid, r²SCAN+rVV10 and rev-vdW-DF2 agree on its charge at mid-gap. From the vacuum, the 4 functionals' (+2/+1) levels span 0.14 eV, or 7% of HSE06's gap. From the vacuum, the 4 functionals' (+1/0) levels span 0.27 eV, or 13% of HSE06's gap. From the vacuum, the 4 functionals' (0/-1) levels span 0.11 eV, or 5% of HSE06's gap. From the vacuum, the 4 functionals' (-1/-2) levels span 0.16 eV, or 8% of HSE06's gap. From the vacuum, the 4 functionals' (+2/0) levels span 0.11 eV, or 5% of HSE06's gap.", "states": [{"charge": 2, "method": "HSE06", "net_spin_μB": 0, "structure": "One Pd lies 0.05 Å sideways from a site of Zr, with 6 S at 2.38 (×2), 2.41 (×3) and 2.43 Å and 2 Zr at 3.62 Å. Of the host's atoms, these have drawn together: S–S from 3.68 to 2.02 Å. Of the host's atoms, these have drawn apart: S–Zr from 2.56 to 3.76 Å and S–Zr from 2.56 to 3.77 Å. The sheet bends by 0.2 Å across the cell.", "Bader_charges_e": ["Pd +0.53"], "one_electron_levels_in_the_gap_eV": {"HSE06": ["1.71: empty, 61% on S, 20% on Pd, 19% on Zr", "1.82: empty, 53% on S, 25% on Zr, 23% on Pd"], "r²SCAN+rVV10 with spin–orbit coupling": ["1.06 (×2): empty", "1.18 (×2): empty"]}, "charge_correction_eV": 1.77, "nearest_atoms": ["Pd 0.00 0.00 -0.13", "S 1.60 -0.24 1.60", "S 0.59 1.51 1.60", "S -1.71 -0.99 1.22", "S 0.07 -1.97 -1.52", "S -1.67 1.04 -1.52", "S 1.77 1.02 -1.45", "Zr -3.61 0.02 -0.19", "Zr -1.78 -3.15 -0.19", "Zr 3.83 0.14 -0.18", "Zr 2.04 3.24 -0.18", "Zr -2.03 3.30 -0.40", "Zr 1.84 -3.42 -0.40"], "next_states_found": [{"higher_by_eV": {"HSE06": 0.17}, "net_spin_μB": 0, "structure": "One Pd lies 0.07 Å along the normal and 0.12 Å sideways from a site of Zr, with 5 S at 2.31, 2.35 (×2) and 2.39 (×2) Å and 5 Zr at 3.66 (×3), 3.67 and 3.74 Å. From it, that site's other neighbours are 1 S at 3.49 Å. Of the host's atoms, these have drawn together: S–S from 3.68 to 2.08 Å. Of the host's atoms, these have drawn apart: S–Zr from 2.56 to 3.66 Å. The sheet bends by 0.3 Å across the cell."}]}, {"charge": 1, "method": "HSE06", "net_spin_μB": 1, "structure": "One Pd lies 0.21 Å sideways from a site of Zr, with 5 S at 2.38 (×2), 2.40 (×2) and 2.54 Å and 4 Zr at 3.45, 3.47, 3.60 and 3.62 Å. From it, that site's other neighbours are 1 S at 3.66 Å. Of the host's atoms, these have drawn together: S–S from 3.68 to 2.08 Å. Of the host's atoms, these have drawn apart: S–Zr from 2.56 to 3.62 Å. The sheet bends by 0.2 Å across the cell.", "largest_moments_μB": ["Pd 0.37", "S 0.35", "S 0.06", "S 0.05"], "Bader_charges_e": ["Pd +0.47"], "one_electron_levels_in_the_gap_eV": {"HSE06": ["0.09: up, filled, 80% on S, 13% on Pd, 7% on Zr", "2.03: up, empty, 45% on Zr, 43% on S, 12% on Pd", "1.43: down, empty, 55% on S, 31% on Pd, 14% on Zr"], "r²SCAN+rVV10 with spin–orbit coupling": ["0.14: filled", "0.80: empty", "1.40: empty", "1.48: empty"]}, "charge_correction_eV": 0.46, "nearest_atoms": ["Pd 0.00 0.00 0.05", "S 1.67 -1.21 1.25", "S -1.63 -1.09 1.42", "S 1.68 0.82 -1.45", "S -1.74 0.83 -1.38", "S 0.02 2.06 1.53", "S -0.25 -3.23 -1.65", "Zr 1.80 2.94 -0.05", "Zr -1.81 2.96 0.01", "Zr 3.59 -0.22 -0.11", "Zr -3.62 -0.18 0.03", "Zr -1.83 -3.32 0.35", "Zr 1.90 -3.47 0.07"], "next_states_found": [{"higher_by_eV": {"HSE06": 0.41}, "net_spin_μB": 1, "structure": "One S lies 0.27 Å outwards and 1.00 Å sideways from a site of S, with 1 S at 2.06 Å, 1 Pd at 2.36 Å and 1 Zr at 2.80 Å. From it, that site's other neighbours are 1 Zr at 3.91 Å. One Pd lies 0.11 Å sideways from a site of Zr, with 6 S at 2.36, 2.42 (×2), 2.44, 2.61 and 2.65 Å and 3 Zr at 3.48, 3.59 and 3.74 Å. Those two sites are 2.57 Å apart. Of the host's atoms, these have drawn apart: S–Zr from 2.56 to 3.64 Å. The sheet bends by 0.2 Å across the cell."}]}, {"charge": 0, "method": "HSE06", "net_spin_μB": 0, "structure": "One Pd lies on a site of Zr, with 6 S at 2.42 Å and 6 Zr at 3.64 Å.", "Bader_charges_e": ["Pd +0.58"], "one_electron_levels_in_the_gap_eV": {"HSE06": ["1.90 (×2): empty, 48% on S, 33% on Zr, 19% on Pd"], "r²SCAN+rVV10 with spin–orbit coupling": ["1.26 (×4): empty"]}, "nearest_atoms": ["Pd 0.00 0.00 0.00", "S 1.72 -0.99 1.39", "S 0.00 -1.98 -1.39", "S 0.00 1.99 1.39", "S 1.72 0.99 -1.39", "S -1.72 -0.99 1.39", "S -1.72 0.99 -1.39", "Zr -1.82 3.15 0.01", "Zr -3.64 0.00 0.01", "Zr 3.64 0.00 0.00", "Zr 1.82 3.15 0.00", "Zr 1.82 -3.15 0.00", "Zr -1.82 -3.15 0.01"], "next_states_found": [{"higher_by_eV": {"HSE06": 0.76}, "net_spin_μB": 0, "structure": "One S lies 0.36 Å outwards and 0.99 Å sideways from a site of S, with 1 S at 2.08 Å and 2 Zr at 2.53 and 2.76 Å. One Pd lies on a site of Zr, with 4 S at 2.38 (×2) and 2.40 (×2) Å and 5 Zr at 3.51, 3.54, 3.57 and 3.59 (×2) Å. From it, that site's other neighbours are 1 S at 3.04 Å. Those two sites are 2.56 Å apart. Of the host's atoms, these have drawn apart: S–Zr from 2.56 to 3.54 Å. The sheet bends by 0.2 Å across the cell."}]}, {"charge": -1, "method": "HSE06", "net_spin_μB": 1, "structure": "One Pd lies on a site of Zr, with 6 S at 2.43 (×4) and 2.70 (×2) Å and 6 Zr at 3.56 (×2) and 3.61 (×4) Å.", "largest_moments_μB": ["Pd 0.44", "S 0.17", "S 0.17"], "Bader_charges_e": ["Pd +0.54"], "one_electron_levels_in_the_gap_eV": {"HSE06": ["0.55: up, filled, 65% on S, 24% on Pd, 10% on Zr", "2.03: up, empty, 46% on Zr, 43% on S, 11% on Pd", "1.95: down, empty, 43% on S, 29% on Zr, 28% on Pd"], "r²SCAN+rVV10 with spin–orbit coupling": ["0.67: filled", "1.34: empty", "1.42: empty"]}, "charge_correction_eV": 0.44, "nearest_atoms": ["Pd 0.00 0.00 0.00", "S -0.05 -2.02 -1.36", "S -1.77 0.96 -1.36", "S 0.05 2.02 1.36", "S 1.77 -0.97 1.36", "S 1.88 1.08 -1.60", "S -1.88 -1.08 1.60", "Zr -1.78 3.09 0.00", "Zr 1.78 -3.09 0.00", "Zr 3.60 0.03 -0.15", "Zr 1.83 3.11 -0.15", "Zr -1.83 -3.11 0.15", "Zr -3.61 -0.03 0.15"], "next_states_found": [{"higher_by_eV": {"HSE06": 0.06}, "net_spin_μB": 1, "structure": "One Pd lies on a site of Zr, with 6 S at 2.40 (×2) and 2.57 (×4) Å and 6 Zr at 3.59 Å."}]}, {"charge": -2, "method": "HSE06", "net_spin_μB": 0, "structure": "One Pd lies on a site of Zr, with 4 S at 2.41 Å and 6 Zr at 3.48 (×2) and 3.62 (×4) Å. From it, that site's other neighbours are 2 S at 3.17 Å. The sheet bends by 0.4 Å across the cell.", "Bader_charges_e": ["Pd +0.38"], "one_electron_levels_in_the_gap_eV": {"HSE06": ["0.51: filled, 57% on S, 35% on Pd, 8% on Zr"], "r²SCAN+rVV10 with spin–orbit coupling": ["0.73 (×2): filled"]}, "charge_correction_eV": 1.79, "nearest_atoms": ["Pd 0.00 0.00 0.00", "S 1.85 -0.88 1.26", "S 0.16 2.04 1.26", "S -0.16 -2.04 -1.26", "S -1.85 0.88 -1.27", "S 2.17 1.25 -1.95", "S -2.17 -1.25 1.95", "Zr -1.74 3.01 0.00", "Zr 1.74 -3.01 0.00", "Zr -3.59 -0.07 0.38", "Zr 3.59 0.07 -0.38", "Zr -1.86 -3.08 0.38", "Zr 1.86 3.08 -0.38"], "next_states_found": [{"higher_by_eV": {"HSE06": 0.27}, "net_spin_μB": 2, "structure": "One Pd lies on a site of Zr, with 6 S at 2.61 Å and 6 Zr at 3.56 Å."}]}], "lowest_neutral_shapes_of_the_search": [{"method": "r²SCAN+rVV10, roughly, in the small cell", "above_the_lowest_eV": 0.0, "net_spin_μB": 0, "structure": "One Pd lies on a site of Zr, with 6 S at 2.44 Å and 6 Zr at 3.65 Å."}, {"method": "r²SCAN+rVV10, roughly, in the small cell", "above_the_lowest_eV": 1.1, "net_spin_μB": 0, "structure": "One S lies 0.34 Å outwards and 0.99 Å sideways from a site of S, with 1 S at 2.11 Å and 2 Zr at 2.54 and 2.75 Å. One Pd lies 0.06 Å along the normal and 0.06 Å sideways from a site of Zr, with 4 S at 2.38, 2.40 and 2.42 (×2) Å and 5 Zr at 3.43, 3.53, 3.57, 3.59 and 3.69 Å. From it, that site's other neighbours are 1 S at 2.96 Å. Those two sites are 2.56 Å apart. Of the host's atoms, these have drawn apart: S–Zr from 2.57 to 3.55 Å."}, {"method": "r²SCAN+rVV10, roughly, in the small cell", "above_the_lowest_eV": 1.77, "net_spin_μB": 0, "structure": "One Pd lies 0.99 Å along the normal and 0.90 Å sideways from a site of Zr, with 4 S at 2.28, 2.33, 2.36 and 2.51 Å and 2 Zr at 3.00 and 3.06 Å. From it, that site's other neighbours are 2 S at 3.14 and 4.11 Å. Of the host's atoms, these have drawn together: S–S from 3.58 to 2.11 Å. The sheet bends by 0.3 Å across the cell."}], "run_times": ["r²SCAN+rVV10 single point in our DFT code (36 atoms): 11 s on 4 vCPUs (AMD EPYC).", "r²SCAN+rVV10 rough relaxations of the search, up to eight in turn, in our DFT code, 15 runs (36 atoms): 32 to 977 s each on 4 vCPUs (AMD EPYC 9755).", "relaxations with a learned potential, and not DFT (36 atoms): 4 s on one shared H100.", "r²SCAN+rVV10 single point in our DFT code, 7 runs (108 atoms): 29 to 165 s each on 16 vCPUs (AMD EPYC, AMD EPYC 9755).", "r²SCAN+rVV10 relaxation in our DFT code, 9 runs (108 atoms): 133 to 299 s each on 16 vCPUs (AMD EPYC 9755, Intel Xeon 6975P-C).", "HSE06 single point in our DFT code (108 atoms): 15 s on one H200.", "HSE06 relaxation in our DFT code, 16 runs (108 atoms): 13 to 30 s each on one H100.", "HSE06 search for a lower electronic state in our DFT code, 5 runs (108 atoms): 26 to 38 s each on one H100.", "r²SCAN+rVV10 search for a lower electronic state in our DFT code, 5 runs (108 atoms): 291 to 395 s each on 16 vCPUs (AMD EPYC 9755).", "screened hybrid single point in our DFT code (108 atoms): 24 s on one H100.", "screened hybrid single point with a search for a lower electronic state in our DFT code, 5 runs (108 atoms): 40 to 91 s each on one H100.", "rev-vdW-DF2 single point in our DFT code (108 atoms): 21 s on 16 vCPUs (AMD EPYC).", "rev-vdW-DF2 relaxation with a search for a lower electronic state in our DFT code, 5 runs (108 atoms): 104 to 352 s each on 16 vCPUs (AMD EPYC 9755).", "r²SCAN+rVV10 spin–orbit single point in our DFT code (108 atoms): 16 s on one H200.", "r²SCAN+rVV10 spin–orbit single point with a search for a lower electronic state in our DFT code, 5 runs (108 atoms): 18 to 27 s each on one H100."]}